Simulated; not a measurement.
{"property": "core-level binding energies and their shifts (XPS)", "surface": "bare bixbyite Y₂O₃(111)", "species": "AcOH (acetic acid), after a reaction on the surface. It is split into C2H3O2 (bonded to the surface's Y) and H (bonded to the surface's O). Within the adsorbate 1 O–H bond opened.", "structure_from": "r²SCAN+rVV10 in our DFT code relaxed it, after a search with a learned potential. That search was for the whole adsorbate and met this product on the way, so other products may lie lower, and the barrier to it wasn't calculated. In that functional it lies at -3.46 eV from the clean slab and the free adsorbate.", "series": ["Core levels of the products of the adsorption of AcOH on bare oxides, changing the oxide", "Core levels of the products of the adsorption of AcOH on bixbyite Y₂O₃(111), changing how the surface is ended"], "slab": "The slab was cut from the bulk crystal, with 3 trilayers, of which the lowest is held. Its back is bare and relaxed. Here its cell has 74 O, 48 Y, 2 C and 4 H in all, on 1.94 nm², which makes 0.52 of the added species per nm².", "definition": "A binding energy is the energy that takes one electron out of that atom's core shell, with the other electrons relaxed and the nuclei held, as in the main line of an X-ray photoelectron spectrum (XPS). It counts from the clean face's vacuum level, with the substrate's own lines held where they are on the clean face, as spectra are aligned in practice. A measured spectrum counts from the sample's Fermi level, and so lies several eV lower, so it's the distances between the lines here, the substrate's included, that compare with one. A shift is this line less the other, so that a positive one is a higher binding energy. Its initial-state part is the change in the depth of the shell's Kohn–Sham level without a hole, and its final-state part is the rest, which is negative where the hole is better screened. Satellites, multiplets and vibrations are left out.", "method": "Plane-wave PAW DFT in VASP 6.6.1, in r²SCAN, HSE06 and PBEsol, all on that one structure, with a cutoff of 450 eV, real-space projectors, Gaussian smearing of 0.05 eV, the Γ point, and the Coulomb kernel cut off across the vacuum. The PAW files are O, Y_sv, C and H. Each energy is the difference of two self-consistent total energies, with and without the hole (ΔSCF). The hole is spherical and has no spin, and the rest of the core is frozen. The runs have no spin. The electron leaves the slab. Our own classical correction turns the thin slab, with a hole in every cell, into a thick solid with one hole. It treats the hole as a charge in a layered dielectric (after Komsa and Pasquarello, Phys. Rev. Lett. 110, 095505, 2013), whose permittivity is the slab's own answer to a field in r²SCAN. With a hole the bands' fillings are held, with few or no empty bands, so VASP's warnings of too few bands and of their order are expected. The energy is minimised until a step gains under 3 meV, or for at most 16 steps (twice, if those still gain over 30), in PBEsol from the ground state's orbitals, and then in each other functional from the last one's. That aims at the state which grows out of the ground state, though where the hole pulls an empty level down, electrons can drift into it. Charges are Bader's, from critic2, and count the hole's own. They're only a rough guide to a shift, since a hole makes its atom's basin swell, and the border between two atoms of one element moves easily. So a species' gain of Bader electrons overstates what the hole draws from the slab, most of all where its atom is bonded to the surface. A bond here is a distance within about 0.4 Å of the sum of two covalent radii.", "scale": "The calculation gives only differences, so each functional is made to match one measured line of each element, which no shift depends on: O 1s at 539.9 eV in H2O gas (as given by Ozaki et al., 2016); C 1s at 290.84 eV in CH4 gas (as given by Wang and Chong, 2025); Y 3d5/2 at 155.8 eV from the Fermi level in yttrium (as given by the X-Ray Data Booklet), with HSE06 made to match r²SCAN on YCp3 gas instead. ", "known_errors": "Our lab check was on OH, water and small molecules on oxides, half of them on TiO₂. r²SCAN missed 14 measured shifts between two lines of one element in one sample by 0.30 eV on average, or 11% of their mean size (HSE06 by 0.31 eV and PBEsol by 0.29 eV), and by 1.1 at most, and had the right sign in 14 of the 14 of 0.2 eV or more. It missed 4 distances between lines of unlike elements by 0.34 eV on average, or 0.16% (HSE06 by 0.26 eV and PBEsol by 0.53 eV), and by 0.5 at most. That met our own marks. It had no case like this one, with such a species on this sort of substrate, so these values' errors may be larger. A transition metal's own line in a compound is less sure: r²SCAN missed 6 measured shifts of Ti, Cr, Fe and Co between gases by 0.45 eV on average, or 18% (HSE06 by 0.30 eV). The scale of Y is set in a metallic crystal, and carries over to other materials less well. On such scales r²SCAN's binding energies of gases were off from measurements by -0.1 to +0.1 eV for Sn, -1.2 to -0.3 eV for Ti, -1.1 to -0.3 eV for Cr, +0.3 to +0.4 eV for Fe and +0.2 to +0.9 eV for Co (at most 0.3%), and no other element was tested. A distance between such a line and another element's has that error too, and shifts between like compounds should be surer. On the molecules by which we chose the PAW files, r²SCAN's shifts differed on average from those of all-electron PySCF, whose whole core relaxes, by 0.03 eV for O (2%; 8 molecules; 0.05 eV in the final-state part alone), 0.05 eV for C (1%; 10 molecules; 0.03 eV in the final-state part alone) and 0.01 eV for Y (1%; 3 molecules; 0.03 eV in the final-state part alone). In tests on a few insulators and semiconductors, a line moved by 0.03 eV on average and 0.16 at most with the holes twice as far apart, at the same coverage (21 holes, in PBEsol); by 0.03 eV on average and 0.10 at most with a thicker slab (9 holes, in PBEsol); by 0.01 eV on average and 0.08 at most with a finer k-mesh (15 holes, in PBEsol); by 0.03 eV on average and 0.13 at most with a cutoff of 600 eV and exact projectors (9 holes, in r²SCAN). Between our thin slabs of one compound, the distance of the substrate's own lines from each other varies by up to about 0.4 eV (0.7 in SrTiO₃). No shift of a surface species from a free molecule was checked against measurements, and such a one also has the error of the face's vacuum level. The lines are for this coverage, and include the field of the species in the other cells. In three PBEsol tests outside metals, a quarter of the coverage moved a line by 0.14 to 0.37 eV, or 14 to 27% of the species' change to the vacuum level. A line also depends on its structure: bonds 0.02 Å shorter moved one molecule's Hf 4f by 0.22 eV.", "substrate": {"about": "Its own lines are of a hole on one atom near the clean slab's middle, which is only 4 Å under its outermost atoms, moved by their initial-state shifts to the mean of that element's atoms there.", "binding_energy_eV": {"Y 3d5/2": {"r²SCAN": 160.76, "HSE06": 160.86, "PBEsol": 160.67}, "O 1s": {"r²SCAN": 533.81, "HSE06": 533.75, "PBEsol": 534.05}}, "standard_deviation_of_those_atoms'_levels_in_r²SCAN_eV": {"Y": 0.09, "O": 0.18}, "electronic_permittivity_in_the_slab's_middle_in_r²SCAN": 3.9, "change_of_the_vacuum_level_from_the_clean_face's_in_r²SCAN_eV": -0.27}, "lines": [{"line": "O 1s", "atom": "O1", "which_is": "O in C2H3O2, bonded to C, and to 2 Y of the surface", "atoms_like_it_with_itself": 1, "bond_lengths_ang": {"C": [1.29], "surface Y": [2.5, 2.55]}, "height_over_the_clean_face's_outermost_heavy_atom_ang": 0.6, "binding_energy_eV": {"r²SCAN": 536.79, "HSE06": 536.76, "PBEsol": 536.82}, "shifts": [{"from": "the substrate's own line", "eV": {"r²SCAN": 2.98, "HSE06": 3.01, "PBEsol": 2.77}, "initial-state_part_in_r²SCAN_eV": 1.76, "final-state_part_in_r²SCAN_eV": 1.22}, {"from": "free AcOH's O bonded to C", "eV": {"r²SCAN": -1.4, "HSE06": -1.44, "PBEsol": -1.44}, "initial-state_part_in_r²SCAN_eV": 0.35, "final-state_part_in_r²SCAN_eV": -1.75}], "in_r²SCAN": {"bader_charge_without_and_with_the_hole_e": [-1.33, -0.76], "species'_gain_of_bader_electrons_with_the_hole": 0.15, "correction_for_the_hole's_images_already_included_eV": 1.82}}, {"line": "C 1s", "atom": "C2", "which_is": "C in C2H3O2, bonded to 2 O and C", "atoms_like_it_with_itself": 1, "bond_lengths_ang": {"O": [1.25, 1.29], "C": [1.5]}, "height_over_the_clean_face's_outermost_heavy_atom_ang": 1.4, "rerun": "So r²SCAN and HSE06 were run again from r²SCAN's own ground state, which stops sooner, with less of that transfer, and those are the values here. Where a transfer is real, the first value may be the better one. PBEsol's correction for the images takes the new dipole too. At first r²SCAN gave 293.43 eV.", "doubt": "Its energy was slow to settle, probably as electrons drifted into a level that the hole pulls down. So every functional's value may include some or all of that transfer, and a measured line may be split, or lie higher. ", "binding_energy_eV": {"r²SCAN": 293.58, "HSE06": 293.9, "PBEsol": 293.38}, "shifts": [{"from": "free AcOH's C bonded to 2 O and C", "eV": {"r²SCAN": -1.68, "HSE06": -1.58, "PBEsol": -1.79}, "initial-state_part_in_r²SCAN_eV": 0.18, "final-state_part_in_r²SCAN_eV": -1.86}], "in_r²SCAN": {"bader_charge_without_and_with_the_hole_e": [1.64, 0.45], "species'_gain_of_bader_electrons_with_the_hole": 0.36, "correction_for_the_hole's_images_already_included_eV": 1.8}}, {"line": "O 1s", "atom": "O3", "which_is": "O in C2H3O2, bonded to C, and to Y of the surface", "atoms_like_it_with_itself": 1, "bond_lengths_ang": {"C": [1.25], "surface Y": [2.37]}, "height_over_the_clean_face's_outermost_heavy_atom_ang": 1.1, "binding_energy_eV": {"r²SCAN": 536.85, "HSE06": 536.84, "PBEsol": 536.88}, "shifts": [{"from": "the substrate's own line", "eV": {"r²SCAN": 3.04, "HSE06": 3.09, "PBEsol": 2.83}, "initial-state_part_in_r²SCAN_eV": 1.68, "final-state_part_in_r²SCAN_eV": 1.36}, {"from": "free AcOH's O bonded to C", "eV": {"r²SCAN": -1.34, "HSE06": -1.36, "PBEsol": -1.38}, "initial-state_part_in_r²SCAN_eV": 0.28, "final-state_part_in_r²SCAN_eV": -1.62}], "in_r²SCAN": {"bader_charge_without_and_with_the_hole_e": [-1.28, -0.73], "species'_gain_of_bader_electrons_with_the_hole": 0.15, "correction_for_the_hole's_images_already_included_eV": 1.85}}, {"line": "C 1s", "atom": "C4", "which_is": "C in C2H3O2, bonded to 3 H and C", "atoms_like_it_with_itself": 1, "bond_lengths_ang": {"H": [1.09, 1.09, 1.09], "C": [1.5]}, "height_over_the_clean_face's_outermost_heavy_atom_ang": 2.8, "binding_energy_eV": {"r²SCAN": 290.53, "HSE06": 290.59, "PBEsol": 290.47}, "shifts": [{"from": "free AcOH's C bonded to 3 H and C", "eV": {"r²SCAN": -1.05, "HSE06": -1.02, "PBEsol": -1.09}, "initial-state_part_in_r²SCAN_eV": 0.03, "final-state_part_in_r²SCAN_eV": -1.08}], "in_r²SCAN": {"bader_charge_without_and_with_the_hole_e": [-0.02, -1.09], "species'_gain_of_bader_electrons_with_the_hole": 0.11, "correction_for_the_hole's_images_already_included_eV": 2.05}}, {"line": "Y 3d5/2", "atom": "Y5", "which_is": "surface Y bonded to 5 O, and to O of the species", "atoms_like_it_with_itself": 3, "bond_lengths_ang": {"O": [2.2, 2.26, 2.26, 2.3, 2.34], "species O": [2.5]}, "height_over_the_clean_face's_outermost_heavy_atom_ang": -1.0, "binding_energy_eV": {"r²SCAN": 161.04, "HSE06": 161.15, "PBEsol": 160.94}, "shifts": [{"from": "the substrate's own line", "eV": {"r²SCAN": 0.28, "HSE06": 0.29, "PBEsol": 0.27}, "initial-state_part_in_r²SCAN_eV": 0.18, "final-state_part_in_r²SCAN_eV": 0.1}], "in_r²SCAN": {"bader_charge_without_and_with_the_hole_e": [2.22, 2.54], "range_of_the_like_atoms'_initial-state_shifts_from_this_one_eV": [-0.1, 0.11], "correction_for_the_hole's_images_already_included_eV": 1.62}}, {"line": "O 1s", "atom": "O6", "which_is": "surface O bonded to H and 3 Y", "atoms_like_it_with_itself": 1, "bond_lengths_ang": {"H": [0.96], "Y": [2.41, 2.42, 2.44]}, "height_over_the_clean_face's_outermost_heavy_atom_ang": 0.2, "binding_energy_eV": {"r²SCAN": 536.53, "HSE06": 536.5, "PBEsol": 536.56}, "shifts": [{"from": "the substrate's own line", "eV": {"r²SCAN": 2.72, "HSE06": 2.75, "PBEsol": 2.52}, "initial-state_part_in_r²SCAN_eV": 1.33, "final-state_part_in_r²SCAN_eV": 1.39}], "in_r²SCAN": {"bader_charge_without_and_with_the_hole_e": [-1.42, -0.89], "correction_for_the_hole's_images_already_included_eV": 1.72}}], "agreement_of_the_functionals": {"shifts_whose_sign_they_agree_on": 8, "shifts_whose_sign_they_disagree_on": 0, "their_mean_span": "0.14 eV, or 8% of the shifts' mean size"}, "clean_face's_top_atoms'_binding_energies_in_r²SCAN_eV": ["O bonded to 3 Y, 0.3 Å deep: 533.09", "Y bonded to 6 O, 1.0 Å deep: 160.40", "Y bonded to 5 O, 0.8 Å deep: 160.79", "O bonded to 4 Y, 1.6 Å deep: 533.54"], "structure": {"about": "In Å, with z along the outward normal. The atoms with lines are numbered, and the rest of the species and the slab's nearest atoms follow.", "cell_ang": [[14.966, 0.0, 0.0], [-7.483, 12.961, 0.0], [0.0, 0.0, 22.0]], "atoms": ["O1 0.00 0.00 0.00", "C2 -0.74 0.69 0.80", "O3 -1.87 1.11 0.49", "C4 -0.16 1.02 2.15", "Y5 1.41 1.31 -1.59", "O6 -2.35 -3.03 -0.39", "H 0.32 0.14 2.58", "H -0.91 1.43 2.81", "H 0.63 1.77 2.00", "H -2.54 -3.06 0.55", "O 1.66 3.43 -1.07", "O 1.62 1.60 -3.82", "O 3.41 0.39 -1.10", "O 1.12 -0.82 -2.40", "O -0.68 2.23 -2.10", "Y -2.65 1.17 -1.75", "Y -4.03 -1.98 -1.76", "Y -2.31 -5.19 -1.48", "Y -0.35 -2.09 -1.42", "O -2.03 -0.94 -2.38", "O -0.68 -3.96 -2.61", "O -4.04 -4.16 -2.69", "O -4.45 0.02 -1.15", "Y -0.16 4.38 -1.89", "Y 1.63 -0.64 -4.49", "Y 3.10 -1.77 -1.46", "Y -0.52 2.10 -4.44", "O -4.12 -6.14 -0.64"]}, "run_times": ["the ground state of a slab in VASP, in PBEsol and then r²SCAN and then HSE06, with its answer to a field (128 atoms): 4,411 s on 16 vCPUs (AMD EPYC).", "a core hole of a slab in VASP, in PBEsol and then r²SCAN and then HSE06, 6 runs (128 atoms): 2,032 to 3,538 s each on 16 vCPUs (AMD EPYC).", "a core hole of a slab in VASP, in r²SCAN and then HSE06 (128 atoms): 3,827 s on 16 vCPUs (Intel Xeon)."]}